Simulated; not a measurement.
{"material": "amorphous N₅₅Si₄₅ at 2.986 g/cm³", "family": "covalent amorphous films", "design": {"base": "Si", "second": "N", "second_percent": 55, "third": null, "third_percent": 0, "fourth": null, "fourth_percent": 0, "packing": 99}, "nominal_atomic_percent": {"N": 55.0, "Si": 45.0}, "method": "One cell of this glass, which learned potentials quenched from the melt and DFT then relaxed. One cell's values scatter about the glass's. Springs hindered gas molecules from forming while it was hot, and where there is Si they also hinder any O from bonding to C or H. The density is an input. So fast a quench leaves far more dangling bonds than a real film has, and the composition may really crystallise or unmix. VASP then calculated the cells in r²SCAN+rVV10 at one k-point, without spin. A cell counts as relaxed if no force is over 0.15 eV/Å. A learned potential proposes how the ions follow a strain or a field, and directions in which it slides are pinned. That can leave one cell's modulus a fifth too high. The moduli are Voigt's averages, an upper bound. Neighbours are counted within 0.4 Å of the sum of their covalent radii but not across four-membered rings, and their means are over the atoms other than hydrogen. The mean bond length averages each kind of bond's median, and leaves out bonds to hydrogen. The formation energy is from the elements' crystals and molecules, whose runs had their own cutoff and k-meshes, with no correction. The electrons' responses are plain r²SCAN's. The spectrum is of independent electrons on a finer mesh, with the empty bands raised by HSE06's shift. The index is at 633 nm, from ε∞ in a finite field, with that spectrum's dispersion. A defect's absorption can pull a cell's index below √ε∞.", "check_against_measurements": {"summary": "Against measurements on deposited films, at their measured densities, this method's mean error, and its root-mean-square error in a change, were: Young's modulus 15% high and 31% (9 cases, and 4 with no value); index 31% high and 76% (10 cases, and 7 with no value); dielectric constant κ 4% low and 23% (13 cases, and 1 with no value). Over amorphous materials of all sorts, they were 1% high and 2% for 50 bond lengths, and 1% high and 13% for 53 coordination numbers. The index did no better than predicting no change. No formation energy or thermal conductivity was compared.", "properties": {"Young's modulus": {"bar": "missed, with an error in a change of 31%, against a bar of 22% and 143% for predicting no change", "least_change_taken_as_resolved": "37%"}, "dielectric constant κ": {"bar": "missed, with an error in a change of 23%, against a bar of 15% and 40% for predicting no change", "least_change_taken_as_resolved": "27%"}, "mean bond length": {"bar": "missed, with an error in a change of 2.7% among films, against a bar of 2% and 22% for predicting no change", "least_change_taken_as_resolved": "4%"}, "mean coordination number": {"bar": "missed, with an error in a change of 13% (15% among films), against a bar of 10% and 69% for predicting no change", "least_change_taken_as_resolved": "17%"}}, "failed": {"refractive index": "an error in a change of 76%, against a bar of 3.5% and 18% for predicting no change"}}, "atoms_in_the_cell": {"N": 54, "Si": 44}, "density_g_per_cm3": 2.986, "youngs_modulus_gpa": 260.12, "mean_coordination": 3.469, "mean_bond_length_angstrom": 1.77, "formation_energy_ev_per_atom": -1.022, "pressure_gpa": -0.866, "bulk_modulus_gpa": 159.606, "shear_modulus_gpa": 105.88, "failures": [], "structure_from_the_learned_potential": {"cubic_cell_side_angstrom": 10.347, "positions_angstrom": {"N": [[6.99, 5.793, 9.071], [8.271, 0.586, 4.168], [8.568, 7.055, 0.064], [3.505, 5.047, 9.984], [8.579, 5.816, 4.477], [1.788, 6.606, 8.129], [0.972, 1.981, 8.031], [10.211, 0.387, 6.066], [0.546, 4.854, 3.34], [3.651, 7.541, 9.952], [8.343, 2.131, 7.553], [3.07, 6.265, 2.309], [9.577, 0.172, 8.822], [9.115, 7.334, 7.584], [5.82, 6.22, 1.16], [2.597, 3.571, 1.965], [0.687, 0.878, 0.332], [6.177, 0.976, 8.901], [7.345, 4.605, 6.714], [4.841, 2.385, 0.827], [8.935, 9.607, 1.195], [9.75, 3.247, 9.828], [9.392, 2.117, 2.163], [2.064, 9.498, 8.64], [4.631, 8.446, 2.225], [3.486, 1.576, 8.795], [8.921, 3.218, 4.86], [3.238, 0.493, 1.91], [7.504, 2.411, 0.217], [6.984, 7.668, 3.446], [6.47, 2.125, 5.522], [6.82, 2.696, 2.915], [9.763, 7.152, 2.374], [7.631, 9.857, 6.798], [4.349, 7.271, 4.691], [0.383, 5.038, 6.189], [0.8, 5.231, 0.58], [5.594, 9.775, 4.91], [2.799, 0.593, 6.328], [2.569, 4.05, 7.57], [6.823, 7.279, 5.988], [5.848, 3.379, 8.644], [4.67, 9.387, 7.987], [2.882, 4.928, 4.828], [5.703, 4.802, 4.652], [1.661, 2.541, 5.305], [9.246, 8.461, 4.885], [6.26, 0.233, 1.465], [4.196, 2.312, 3.803], [6.811, 8.705, 9.278], [8.54, 4.791, 1.359], [4.628, 5.654, 7.208], [0.715, 8.299, 10.318], [0.496, 10.253, 3.145]], "Si": [[6.088, 4.888, 7.906], [7.354, 5.782, 0.443], [2.301, 10.083, 3.263], [10.057, 0.563, 1.727], [8.661, 7.341, 3.693], [7.802, 3.042, 6.19], [7.213, 2.31, 8.861], [2.994, 1.399, 4.767], [5.85, 8.15, 4.767], [7.875, 7.266, 8.874], [10.12, 4.897, 9.579], [9.841, 4.703, 4.729], [4.754, 8.819, 9.646], [9.742, 10.079, 4.504], [1.896, 4.097, 5.988], [6.834, 0.439, 5.15], [8.287, 8.157, 6.286], [3.645, 2.199, 2.101], [2.323, 4.882, 3.148], [2.2, 4.116, 0.35], [3.423, 7.783, 3.262], [10.274, 1.723, 9.331], [1.227, 1.34, 6.46], [3.301, 0.082, 7.854], [3.21, 5.481, 8.26], [4.925, 2.121, 9.423], [6.322, 9.886, 8.063], [10.098, 5.501, 1.96], [4.612, 9.935, 1.346], [6.171, 7.721, 1.978], [7.115, 5.627, 5.351], [0.163, 6.092, 7.567], [4.351, 5.672, 5.367], [9.003, 0.526, 7.282], [0.678, 9.857, 9.588], [5.696, 3.06, 4.227], [9.672, 8.053, 0.931], [6.383, 1.933, 1.424], [8.379, 2.198, 3.559], [7.263, 9.335, 0.83], [4.048, 6.261, 0.772], [8.813, 3.156, 0.922], [2.068, 7.87, 9.275], [2.298, 2.812, 8.723]]}}, "structure_relaxed_by_dft": {"cubic_cell_side_angstrom": 10.347, "positions_angstrom": {"N": [[6.957, 5.82, 9.089], [8.256, 0.606, 4.184], [8.455, 7.129, 0.139], [3.511, 5.064, 9.96], [8.588, 5.828, 4.509], [1.828, 6.605, 8.101], [0.957, 1.982, 8.046], [10.178, 0.411, 6.084], [0.54, 4.847, 3.342], [3.644, 7.575, 9.988], [8.315, 2.142, 7.568], [3.066, 6.288, 2.311], [9.562, 0.161, 8.834], [9.06, 7.401, 7.628], [5.801, 6.222, 1.175], [2.65, 3.602, 2.009], [0.679, 0.812, 0.359], [6.161, 1.008, 8.903], [7.333, 4.618, 6.725], [4.815, 2.371, 0.83], [8.927, 9.594, 1.225], [9.718, 3.18, 9.848], [9.365, 2.114, 2.163], [2.041, 9.484, 8.654], [4.632, 8.474, 2.233], [3.451, 1.584, 8.761], [8.905, 3.23, 4.869], [3.236, 0.492, 1.942], [7.474, 2.439, 0.239], [6.993, 7.676, 3.427], [6.456, 2.137, 5.54], [6.793, 2.693, 2.935], [9.776, 7.134, 2.389], [7.586, 9.897, 6.797], [4.358, 7.268, 4.66], [0.412, 5.02, 6.184], [0.811, 5.142, 0.605], [5.593, 9.784, 4.889], [2.753, 0.548, 6.314], [2.75, 3.985, 7.474], [6.811, 7.293, 5.966], [5.828, 3.4, 8.65], [4.642, 9.408, 7.997], [2.891, 4.942, 4.817], [5.707, 4.806, 4.654], [1.663, 2.532, 5.303], [9.218, 8.481, 4.903], [6.26, 0.248, 1.481], [4.196, 2.291, 3.835], [6.75, 8.732, 9.298], [8.507, 4.8, 1.406], [4.656, 5.703, 7.192], [0.688, 8.245, 10.306], [0.487, 10.266, 3.182]], "Si": [[6.078, 4.911, 7.92], [7.357, 5.774, 0.456], [2.292, 10.091, 3.273], [10.038, 0.559, 1.749], [8.674, 7.338, 3.703], [7.792, 3.06, 6.207], [7.199, 2.345, 8.888], [2.99, 1.401, 4.793], [5.85, 8.156, 4.75], [7.852, 7.284, 8.907], [0.279, 4.58, 9.356], [9.852, 4.705, 4.738], [4.76, 8.82, 9.637], [9.715, 10.094, 4.531], [1.931, 4.095, 5.984], [6.823, 0.455, 5.168], [8.259, 8.177, 6.313], [3.64, 2.211, 2.118], [2.313, 4.902, 3.153], [2.237, 4.084, 0.359], [3.439, 7.772, 3.246], [10.286, 1.684, 9.372], [1.202, 1.355, 6.482], [3.259, 0.096, 7.866], [3.22, 5.461, 8.224], [4.874, 2.137, 9.409], [6.286, 9.924, 8.07], [10.095, 5.467, 1.926], [4.615, 9.954, 1.348], [6.161, 7.727, 1.968], [7.119, 5.636, 5.363], [0.149, 6.02, 7.636], [4.355, 5.681, 5.371], [8.976, 0.545, 7.306], [0.647, 9.809, 9.603], [5.69, 3.068, 4.249], [9.652, 8.023, 0.947], [6.363, 1.951, 1.433], [8.365, 2.216, 3.562], [7.255, 9.35, 0.825], [4.048, 6.258, 0.764], [8.802, 3.188, 0.919], [2.07, 7.846, 9.262], [2.244, 2.901, 8.729]]}}, "run_times": ["melt and quenches on learned NEPs in LAMMPS, and an anneal on PET-MAD-S 1.6, 6 runs (98 to 102 atoms): 5,538 to 5,857 s each on 4 vCPUs (AMD EPYC).", "r²SCAN+rVV10 relaxation in VASP, 6 runs (98 to 102 atoms): 593 to 1,801 s each on 16 vCPUs (AMD EPYC, Intel Xeon).", "r²SCAN response to a field in VASP, 4 runs (98 to 102 atoms): 484 to 948 s each on 16 vCPUs (AMD EPYC, Intel Xeon).", "r²SCAN+rVV10 force constants in VASP, 4 runs (98 to 102 atoms): 417 to 760 s each on 16 vCPUs (AMD EPYC, Intel Xeon).", "r²SCAN+rVV10 elastic constants in VASP, 6 runs (98 to 102 atoms): 549 to 1,210 s each on 16 vCPUs (AMD EPYC, Intel Xeon).", "HSE06 levels in VASP, 4 runs (98 to 102 atoms): 68 to 138 s each on 16 vCPUs (AMD EPYC, Intel Xeon).", "r²SCAN optical spectrum in VASP, 4 runs (98 to 102 atoms): 280 to 615 s each on 16 vCPUs (AMD EPYC, Intel Xeon)."]}